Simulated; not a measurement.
{"formula": "Li2BeF4", "space_group": "R-3", "property": "Bader charges", "method": {"name": "r²SCAN, with Bader's analysis of the density", "program": "our DFT code", "known_error": "In our tests on over 100 crystals, our DFT code's and VASP's mean charges of an element differed by 0.01 e in the median, and by about 0.3 e at most, in perchlorates, where our DFT code's match a calculation with all the electrons."}, "notes": ["A Bader charge is not an oxidation state: in a salt it's usually smaller, and in an alloy it also counts how the atoms share the space.", "Our own script averages the atoms' charges, and gives any maximum of the density on a bond between two like atoms of a non-metal or metalloid to those atoms.", "The remaining notes are on the crystal's structure and ground state.", "The gap of a halide in r²SCAN is typically 25 to 35% too narrow, by our tests."], "structure": {"cell": {"a": 13.257, "c": 8.856}, "sites": [["Li", "18f", 0.0168, 0.2078, 0.0851], ["Li", "18f", 0.0209, 0.2148, 0.4183], ["Be", "18f", 0.0157, 0.2122, 0.7504], ["F", "18f", 0.0057, 0.3237, 0.7512], ["F", "18f", 0.0762, 0.2046, 0.8963], ["F", "18f", 0.0827, 0.21, 0.6067], ["F", "18f", 0.1055, 0.2158, 0.2521]], "relaxed_in": "r²SCAN", "starting_structure": "a measured one from the Crystallography Open Database"}, "values": {"mean_charges_e": {"Li": 0.91, "Be": 1.78, "F": -0.9}, "mean_basin_volumes_Å3": {"Li": 3.0, "Be": 1.3, "F": 16.2}}, "ground_state": {"method": "r²SCAN", "program": "our DFT code", "energy_above_hull_meV_per_atom": 0, "magnetic_order": "none"}, "notes_on_the_results": {"notes": ["The basins leave out 4% of the cell, where the density is under 0.001 electrons per bohr³."]}, "run_times": {"this_property": ["Our DFT code, r²SCAN single point with Bader charges (42 atoms, 5×5×5 k-mesh): 13 s on 16 vCPUs (AMD EPYC)."]}}